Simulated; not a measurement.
{"formula": "C2H8Cl2MnN4O2", "space_group": "Iba2", "property": "band gap and magnetic moments under pressure", "method": {"name": "r²SCAN+rVV10, from cells of slightly less and more volume with the shape and atoms relaxed, at 0 K", "program": "dft", "known_error": "In our tests of r²SCAN on nine mostly stiff crystals without moments, the gap's dE/d ln V was on average 1.0 eV from the measured one and its dE/dP 7 meV per GPa, though a soft crystal's error per GPa can be many times that, and those tests say nothing of a magnet's slopes."}, "notes": ["Its molecules, chains or layers are only weakly bound to one another, so the modulus, and any slope per GPa, is rough.", "The remaining notes are on the crystal's structure and ground state.", "Without a U, the gap in r²SCAN+rVV10 of a compound with moments on an open d shell can be several times too narrow.", "r²SCAN+rVV10 can choose the wrong magnetic order, or give one to a crystal that really has none."], "structure": {"cell": {"a": 8.901, "b": 12.64, "c": 7.122}, "sites": [["Mn", "4a", 0, 0, 0.0004], ["C", "8c", 0.0717, 0.2411, 0.0105], ["O", "8c", 0.0207, 0.165, 0.5097], ["N", "8c", 0.0352, 0.3323, 0.0955], ["N", "8c", 0.2034, 0.2344, 0.9213], ["H", "8c", 0.0645, 0.3377, 0.6622], ["H", "8c", 0.1064, 0.3947, 0.0983], ["H", "8c", 0.2294, 0.1629, 0.866], ["H", "8c", 0.2117, 0.2133, 0.4453], ["Cl", "8c", 0.2076, 0.0108, 0.2486]], "relaxed_in": "r²SCAN+rVV10", "starting_structure": "a measured one from the Crystallography Open Database"}, "values": {"gap_slope_with_pressure_meV_per_GPa": null, "gap_slope_with_log_volume_eV": null, "least_direct_gap_slope_with_log_volume_eV": 2.34, "log_moment_slope_with_log_volume": 0.03, "hydrostatic_bulk_modulus_GPa": 20.6}, "ground_state": {"method": "r²SCAN+rVV10", "program": "dft", "energy_above_hull_meV_per_atom": 25, "band_gap_eV": 3.56, "magnetic_order": "antiferromagnetic"}, "notes_on_the_results": {"notes": ["With 2% less and more volume (steps of 0.02 in ln V), and the shape and atoms relaxed, in the same magnetic order, the pressure changes by +0.44 and −0.39 GPa, which is a bulk modulus of 20.6 GPa. Each 1% of volume changes a by 0.34%, b by 0.14% and c by 0.52%.", "The r²SCAN+rVV10 gap changes by −46 meV when squeezed and by +37 meV when stretched. Those make no single slope, as the bottom of the conduction bands moves to another k-point when squeezed. The squeezed side alone gives a dE/d ln V of 2.30 eV and the stretched side 1.83, and neither counts as a result.", "The least direct gap changes by −49 meV when squeezed and by +45 meV when stretched, so its dE/d ln V is 2.34 eV and its dE/dP is −113.4 meV per GPa.", "The integral of the spin density's size, which is 0.26 μB per atom, changes by −0.06% when squeezed and by +0.06% when stretched, so d ln m/d ln V is 0.03.", "The remaining notes are on the crystal's structure and ground state.", "Its volume ends 5% smaller than in the measured structure from which it began. The calculation leaves out thermal and zero-point expansion."]}, "run_times": {"this_property": ["r²SCAN+rVV10 relaxation in a fixed cell, 6 runs (38 atoms, 128 k-points, spin-polarised): from 63 s (4 steps) to 2.6 min (8 steps) on 16 vCPUs (AMD EPYC), summing to 11 min.", "r²SCAN+rVV10 single point with band energies, 3 runs (38 atoms, 128 k-points, bands at 33 k-points, spin-polarised): 41 to 48 s each on 16 vCPUs (AMD EPYC), summing to 2.2 min.", "Together these used 3.4 vCPU-hours."]}}